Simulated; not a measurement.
{"formula": "Cu3SbS3", "space_group": "P2_1/c", "property": "refractive index and optical absorption", "method": {"name": "r²SCAN by independent particles, moved to HSE06's gap, without excitons, local fields, phonons or spin–orbit coupling", "program": "dft", "known_error": "In our tests on 54 crystals with direct gaps over 1.2 eV, it missed the refractive index measured below the gap by 3% on average, while Abbe numbers were about a quarter too high, and absorption near the edge was often only half the measured."}, "notes": ["Local fields, which are strong in a molecule or a molecular ion, would lower the index most along its bonds, and can halve the birefringence. If p, d or f levels of Sb form a band edge, spin–orbit coupling mixes them, which can brighten a weak or forbidden transition, though not one that parity forbids, and can shrink the spread between polarisations.", "The onsets share the error of HSE06's gap. In our tests on 80 compounds of Cu or Ag, HSE06 missed the measured gap by 0.35 eV on average, and was usually too narrow.", "Coordinates of k are in the reciprocal axes of the conventional cell.", "The remaining notes are on the crystal's structure and ground state.", "r²SCAN puts Cu's and Ag's filled d levels too high, so such a compound's gap is typically 0.6 to 1.1 eV too narrow, and can close."], "caution": "Some of these results are doubtful; see the notes after them.", "structure": {"cell": {"a": 7.771, "b": 10.202, "c": 13.441, "beta": 90.21}, "sites": [["Cu", "4e", 0.0541, 0.0477, 0.14], ["Cu", "4e", 0.1556, 0.5933, 0.7979], ["Cu", "4e", 0.2243, 0.1029, 0.575], ["Cu", "4e", 0.3046, 0.6064, 0.3273], ["Cu", "4e", 0.3388, 0.1038, 0.0474], ["Cu", "4e", 0.4376, 0.5339, 0.9006], ["Sb", "4e", 0.2138, 0.7466, 0.0546], ["Sb", "4e", 0.2867, 0.2425, 0.8028], ["S", "4e", 0.0568, 0.2365, 0.6713], ["S", "4e", 0.1807, 0.0741, 0.41], ["S", "4e", 0.1832, 0.0644, 0.9098], ["S", "4e", 0.3097, 0.5669, 0.6584], ["S", "4e", 0.3294, 0.5709, 0.1634], ["S", "4e", 0.4477, 0.7529, 0.9264]], "relaxed_in": "r²SCAN", "starting_structure": "a calculated one from the Materials Project"}, "values": {"refractive_index_at_long_wavelengths": 2.92, "electronic_permittivity": 8.55, "refractive_index_at_589_nm": 3.36, "refractive_index_at_589_nm_by_polarisation": {"at 5° from a": 3.21, "nearly perpendicular to the ab plane": 3.37, "along b": 3.5}, "birefringence_at_long_wavelengths": 0.192, "birefringence_at_589_nm": 0.289, "abbe_number": null, "onset_of_direct_absorption_at_1_per_μm_eV": 2.07, "onset_above_band_gap_eV": 0.31, "onset_of_direct_absorption_at_10_per_μm_eV": 2.7, "direct_absorption_at_589_nm_per_μm": 1.2, "efficiency_of_an_ideal_solar_cell_0.5_μm_thick_by_direct_absorption_percent": 18.5}, "ground_state": {"method": "r²SCAN", "program": "dft", "energy_above_hull_meV_per_atom": 44, "magnetic_order": "none"}, "notes_on_the_results": {"notes": ["Every transition is moved up by 0.79 eV, which makes the least direct gap 1.88 eV, as in HSE06. The band gap in HSE06 is 1.76 eV, and without phonons nothing is absorbed between the two.", "The transition across r²SCAN's least direct gap, at a point near k = (0, 0, 0.17), is weak: its Kane energy 2|p|²/m is 0.02 eV, as a mean over polarisations. The first transition at that point whose mean Kane energy is 1 eV or more lies 1.00 eV higher.", "Some polarisation reaches 1 per μm at 1.92 eV, and at 2.27 eV all of them do, a spread of 0.34 eV. The first polarisation lies along a and the last along c, 90° apart.", "Up to 9 eV, the mean ε₂, smoothed by 0.1 eV, has peaks of 12 at 4.2 eV and 7.9 at 6.8 eV.", "Light of 589 nm lies above the direct gap, so the index there is the real part of a complex one, which we haven't tested and which can change fast with the wavelength. The mean index rises by 0.3570 from 656 to 486 nm, for an Abbe number of 6.6, which doesn't count, since the crystal absorbs at or near those wavelengths.", "Sunlight (AM1.5G) offers 20.6 mA/cm² above the band gap of 1.76 eV, of which a film 500 nm thick on a mirror, with no reflection at its front, absorbs 13.9 by direct transitions. With only the radiative loss of a perfect absorber with that gap, a film's efficiency would be 18.5%."]}, "run_times": {"this_property": ["HSE06 single point with band energies (56 atoms, 4 k-points, bands at 7 k-points): 2.2 min on 32 vCPUs (AMD EPYC).", "r²SCAN single point with independent-particle optics (56 atoms, 24 k-points, 566 bands, k·p interpolation between the k-points): 2.5 min on 16 vCPUs (AMD EPYC).", "r²SCAN single point with independent-particle optics (56 atoms, 24 k-points, 1 k-point for the optics, 76 empty bands): 91 s on 16 vCPUs (AMD EPYC).", "Together these used 2.2 vCPU-hours."]}}